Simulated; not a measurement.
{"formula": "La3Mg7Al4", "space_group": "C2/m", "property": "orbital make-up of the electronic states", "method": {"name": "r²SCAN, with Löwdin's projections of the states", "program": "our DFT code", "known_error": "In our tests on 61 crystals, our DFT code and VASP agreed within 0.05 eV on a centre and 1 point on a share nine times in ten, but another choice of orbitals often changes a share by 10 to 60% of itself, and typically moves a centre by 0.1 eV, or by 0.3 for an early metal's d and 0.7 for a metal's p."}, "notes": ["Our DFT code projects the states on free atoms' orbitals, made orthogonal by Löwdin's method, and our own script averages over energy, so counts and shares are approximate.", "A shell's centre is the mean energy of the middle 80% of its filled states, over all its element's atoms, and its marks are the means around their 10% and 90% points. Its count includes its share of the bonds, so a formally empty shell has one too.", "Energies are from the Fermi level, and states are counted down to −12 eV, or −17 for La 5d and Al 3p. A shell may have gaps between its marks, so its centre is a mean and needn't be a level. Weight in a distant band can pull a mark far out, and the centre too.", "Densities of states are of both spins, and are converged to about 5%, except beside narrow peaks and in dips. Those at the Fermi level are averaged over about 0.1 eV, so beside a steep edge they take in its tail.", "The rest of the states lies in shells that aren't named, such as most elements' outer s, or in no orbital, as between the atoms. Most metals' empty p shells aren't projected on, so their neighbours' counts and shares take in part of that weight.", "The d shell of La is wide enough to take in part of the neighbours' states, so its weight in the filled states and at the Fermi level can be too high.", "The f shell of La is empty in the free atom, so its count is mixed in from other states, and its weight in the filled states and at the Fermi level depends much on the projection."], "structure": {"cell": {"a": 17.457, "b": 4.724, "c": 10.418, "beta": 125.8}, "sites": [["La", "2a", 0, 0, 0], ["La", "4i", 0.2971, 0, 0.2878], ["Mg", "2c", 0, 0, 0.5], ["Mg", "4i", 0.1591, 0, 0.4276], ["Mg", "4i", 0.3298, 0, 0.9825], ["Mg", "4i", 0.4955, 0, 0.6946], ["Al", "4i", 0.1273, 0, 0.843], ["Al", "4i", 0.3479, 0, 0.7326]], "relaxed_in": "r²SCAN", "starting_structure": "a calculated one from the Alexandria database"}, "values": {"filled_shells": {"La 5d": {"electrons_per_atom": 2.5, "centre_eV": -1.53, "lower_mark_eV": -4.5, "upper_mark_eV": -0.3}, "La 4f": {"electrons_per_atom": 0.1, "centre_eV": -1.05, "lower_mark_eV": -2.9, "upper_mark_eV": -0.2}, "Al 3p": {"electrons_per_atom": 3.1, "centre_eV": -1.64, "lower_mark_eV": -3.7, "upper_mark_eV": -0.5}}, "states_at_the_fermi_level_per_eV_per_atom": 0.37, "mean_states_per_eV_per_atom_in_ranges_from_the_fermi_level": {"−1.5 to 0 eV": 0.66, "−0.3 to 0 eV": 0.49, "0 to 0.3 eV": 0.45, "0 to 1.5 eV": 0.51}, "shares_at_the_fermi_level_percent": {"La 5d": 44, "Al 3p": 28, "La 4f": 4, "the rest": 24}, "states_at_the_fermi_level_per_eV_per_atom_of_its_element": {"La 5d": 0.77, "La 4f": 0.061, "Al 3p": 0.37}}, "ground_state": {"method": "r²SCAN", "program": "our DFT code", "energy_above_hull_meV_per_atom": 44, "magnetic_order": "none"}, "notes_on_the_results": {"notes": ["Within 1.5 eV of the Fermi level the density of states, per eV and atom and averaged over about 0.1 eV, is highest (0.95) at −0.70 eV. It stays above half of that from −1.53 to −0.12 eV, which reaches beyond those 1.5 eV. Within 1.5 eV of the Fermi level it is lowest (0.37) at +0.05 eV."]}, "run_times": {"this_property": ["Our DFT code, r²SCAN single point with density of states (14 atoms, 8×8×8 k-mesh, 15×15×15 k-mesh for the density of states): 2.4 min on 16 vCPUs (AMD EPYC)."]}}